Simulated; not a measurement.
{"formula": "ErPt2", "space_group": "Fd-3m", "property": "relaxed structure and ground state", "method": {"name": "RPBE", "program": "our DFT code", "in_general": "The crystal is relaxed with density functional theory in our DFT code, a plane-wave PAW code, using RPBE, a GGA functional, with spin. DFT starts from a learned potential's guess (PET-MAD or PET-OMat) where that lies near the starting structure, and from the starting structure too where the guess goes far. A few collinear magnetic orders are tried wherever a moment survives, and the relaxation keeps the starting symmetry unless such an order lowers it. All this is at 0 K, for perfectly ordered crystals, without zero-point energy, spin–orbit coupling, a Hubbard U or long-range dispersion forces.", "caveats": ["Holding 4f in the core can leave false steps in formation energy against La and Lu, which keep it in the valence. We haven't measured them in RPBE. A frozen 4f shell overstates the lanthanides' contraction. In our r²SCAN tests against measured cells, insulators' volumes were typically 2% too large with Pr or Nd and 1 to 2% too small with Dy to Tm, against 0.5% too large with Y, La or Lu.", "Our PAW files hold the 4f electrons of Er in the core, as those of a trivalent ion, so its 4f moments and levels are left out unless a method treats that shell by name."]}, "notes": ["Er is calculated as trivalent, with its 4f electrons held in the core, so their moment and levels are left out. Its PAW file is pslibrary's, regenerated by Quantum ESPRESSO 7.5's atomic code with an added f projector that was set by agreement with VASP.", "Holding 4f in the core can leave false steps in formation energy against La and Lu, which keep it in the valence. We haven't measured them in RPBE. A frozen 4f shell overstates the lanthanides' contraction. In our r²SCAN tests against measured cells, insulators' volumes were typically 2% too large with Pr or Nd and 1 to 2% too small with Dy to Tm, against 0.5% too large with Y, La or Lu."], "structure": {"origin_choice": 2, "cell": {"a": 7.712}, "sites": [["Er", "8a", 0.125, 0.125, 0.125], ["Pt", "16d", 0.5, 0.5, 0.5]], "relaxed_in": "RPBE", "starting_structure": "a measured one from the Crystallography Open Database", "before_relaxation": {"space_group": "Fd-3m", "origin_choice": 2, "cell": {"a": 7.575}, "sites": [["Er", "8a", 0.125, 0.125, 0.125], ["Pt", "16d", 0.5, 0.5, 0.5]]}}, "values": {"volume_Å3_per_atom": 19.11, "density_g_per_cm3": 16.15, "formation_energy_eV_per_atom": -1.09, "band_gap_eV": 0.0, "magnetic_order_without_4f_moments": "none"}, "measured": ["Measured at an unlisted temperature: a = 7.575 Å (Transactions of the Metallurgical Society of AIME 236, 1509, 1966; COD 1524291). The relaxed volume is 5.5% larger."], "notes_on_the_results": {"notes": ["Relaxed ErPt₂: space group Fd-3m, 6 atoms in the primitive cell, 19.11 Å³ per atom, 16.15 g/cm³", "Neighbours: Er has 12 Pt at 3.20 Å and 4 Er at 3.34 Å. Pt has 6 Pt at 2.73 Å and 6 Er at 3.20 Å [icosahedron].", "Formation energy: −1.090 eV per atom, from hcp Er (space group P6_3/mmc) and fcc Pt (space group Fm-3m).", "Magnetism: no moments. No lower state came from starting with parallel or opposed spins. Er's 4f moment is left out, since its 4f electrons are held in the core.", "Band gap (RPBE): none, so it is a metal. The density of states at the Fermi level, averaged over about 0.1 eV, is 0.62 per eV per atom."]}, "run_times": {"this_calculation": ["Our DFT code, RPBE single point, 12 runs: from 2 s (6 atoms, 7×7×7 k-mesh, light settings) to 51 s (12 atoms, 216 k-points, spin-polarised, light settings) on 4 vCPUs (Intel Xeon), summing to 2.8 min.", "Our DFT code, RPBE relaxation (6 atoms, 7×7×7 k-mesh, 5 steps): 13 s on 4 vCPUs (Intel Xeon).", "Our DFT code, RPBE single point with band energies (6 atoms, 7×7×7 k-mesh, bands at 72 k-points): 5 s on 4 vCPUs (Intel Xeon).", "Together these used 12 vCPU-minutes."]}}